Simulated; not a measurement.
{"formula": "Hf3Cu2Zn9", "space_group": "Immm", "property": "plasma frequency and Fermi velocity", "method": {"name": "r²SCAN", "program": "The DFT code and BoltzTraP2 26.3.1", "known_error": "In our tests on 28 metals, its plasma frequencies missed the measured ones by 13% in the median and were mostly too high, most of all in the magnets Fe and FeSn, at 1.7 and 2.6 times the measured."}, "notes": ["BoltzTraP2 interpolated the bands from 3278 irreducible k-points. The sums over the Fermi surface are at 300 K, without spin–orbit coupling. The plasma frequency is Drude's, unscreened. All electrons are taken to have one mean free path λ, which isn't calculated. Correlations that make electrons heavier are left out."], "values": {"plasma_frequency_eV": 3.72, "rms_fermi_velocity_1e5_m_per_s": 4.29, "resistivity_times_mean_free_path_1e-16_ohm_m2": 16.6, "lowest_plasma_frequency_eV": 3.24, "highest_plasma_frequency_eV": 3.98, "resistivity_times_mean_free_path_along_best_axis_1e-16_ohm_m2": 14.5, "resistivity_times_mean_free_path_along_worst_axis_1e-16_ohm_m2": 21.8}, "structure": {"cell": {"a": 4.142, "b": 8.855, "c": 11.553}, "sites": [["Hf", "2a", 0, 0, 0], ["Hf", "4i", 0, 0, 0.2885], ["Cu", "4h", 0, 0.1569, 0.5], ["Zn", "2d", 0.5, 0, 0.5], ["Zn", "8l", 0, 0.2814, 0.14], ["Zn", "8l", 0, 0.3635, 0.3549]], "relaxed_in": "r²SCAN", "starting_structure": "a calculated one from the Alexandria database"}, "ground_state": {"method": "r²SCAN", "program": "dft", "energy_above_hull_meV_per_atom": 30, "magnetic_order": "none"}, "notes_on_the_results": {"notes": ["The plasma frequency is 3.98 eV along a, 3.89 along c and 3.24 along b, with a root mean square of 3.72. On their own k-mesh, these sums have 0.43 states per eV and atom at the Fermi level.", "The resistivity times λ is 14.5 × 10⁻¹⁶ Ω m² along a, 15.3 along c and 21.8 along b, with a harmonic mean of 16.6."]}, "run_times": {"this_property": ["r²SCAN single point with band energies, 11 runs (14 atoms, 288 k-points): from 8 s (bands at 76 k-points) to 95 s (bands at 1,093 k-points) on 16 vCPUs, summing to 9.1 min.", "BoltzTraP2, band interpolation and Boltzmann transport, 4 runs (14 atoms, 7 bands): from 3 s (76 irreducible k-points) to 8 s (1,151 irreducible k-points) on 4 vCPUs (AMD EPYC), summing to 19 s.", "BoltzTraP2, band interpolation and Boltzmann transport (14 atoms, 7 bands, 3,278 irreducible k-points): 37 s on 32 vCPUs (Intel Xeon).", "Together these used 2.8 vCPU-hours."]}}